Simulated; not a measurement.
{"formula": "KPmSe2", "space_group": "R-3m", "property": "band gap", "method": {"name": "HSE06, without phonons or spin–orbit coupling", "program": "our DFT code", "known_error": "In our tests on six semiconductors with 4f electrons in the core, HSE06's gap was narrower than the measured one, mostly an edge of absorption, by 0.35 eV on average and by up to 0.6."}, "notes": ["Real 4f levels can lie within the gap, and absorb light below it.", "Coordinates of k are in the reciprocal axes of the conventional cell.", "The remaining notes are on the crystal's structure and ground state.", "Pm is calculated as trivalent, with its 4f electrons held in the core, so their moment and levels are left out. Its PAW file is pslibrary's, regenerated with an added f projector that was set by agreement with VASP."], "values": {"band_gap_eV": 2.63, "gap_type": "indirect", "valence_top_at": "Γ", "conduction_bottom_at": "zone-boundary point k = (0, 0.5, 1)", "least_direct_gap_eV": 3.32, "least_direct_gap_at": "zone-boundary point k = (0, 0.5, 1)"}, "structure": {"cell": {"a": 4.281, "c": 22.702}, "sites": [["K", "3a", 0, 0, 0], ["Pm", "3b", 0, 0, 0.5], ["Se", "6c", 0, 0, 0.2377]], "relaxed_in": "r²SCAN+rVV10", "starting_structure": "a calculated one from the Alexandria database"}, "ground_state": {"method": "r²SCAN+rVV10", "program": "our DFT code", "energy_above_hull_meV_per_atom": 0, "band_gap_eV": 2.16, "magnetic_order_without_4f_moments": "none"}, "run_times": {"this_property": ["Our DFT code, HSE06 single point with band energies (4 atoms, 81 k-points, bands at 3 k-points): 27 s on 16 vCPUs (Intel Xeon)."]}}